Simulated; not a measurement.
{"formula": "NiCoTe2", "space_group": "P-4m2", "property": "magnetic ground state among collinear orders", "method": {"name": "r²SCAN+rVV10", "program": "dft", "known_error": "On metals of V to Ni other than oxides and halides in our tests, it told rightly whether a magnet has a net moment or is an antiferromagnet in 82 of 96, made strong magnets' net moments 14% too large on average, and gave moments to 13 of 22 that have no magnetic order. Its competing phases and elements may have used any of our builds. Put on one zero, their energies agreed within 0.13 meV per atom in nine of ten, but about one magnetic run in fifty ended in another state."}, "notes": ["The moments are spins alone, and a site's is that within a sphere whose radius is about 0.4 of its atom's shortest bond.", "The values with spin–orbit coupling rest on a further run, with no atom moved and the spins started along c. All the others leave it out.", "Plain r²SCAN's moments in the antiferromagnetic metals that we tested were about right where the measured ones are large, but 1 to 2 μB too high where those are about 2 μB or less. Plain r²SCAN also gives moments, small or large, to many metals that have no magnetic order.", "r²SCAN puts the magnetic metals Cr, Fe and Co too low in energy beside many of their compounds, so this crystal's energy above the hull may be too high."], "caution": "Some of these results are doubtful; see the notes after them.", "values": {"magnetic_order": "antiferromagnetic", "kind_of_order_is_decided_in_this_method": true, "net_moment_μB_per_formula_unit": 0.0, "site_moments_μB": {"Co": [1.64, -1.64]}, "with_spin_orbit": {"sizes_of_spin_moments_μB": {"Co": 1.62}}, "without_it_on_the_same_k_points": {"sizes_of_spin_moments_μB": {"Co": 1.62}}, "list_of_orders": [{"order": "the ground state's order (spins opposed in all of the Co–Co pairs at 3.78 Å and all at 5.99 Å)", "energy_meV_per_magnetic_atom": -46}, {"order": "spins opposed in all of the Co–Co pairs at 3.78 Å and none at 5.99 Å", "energy_meV_per_magnetic_atom": -14.1}, {"order": "parallel spins", "energy_meV_per_magnetic_atom": 0}, {"order": "spins opposed in none of the Co–Co pairs at 3.78 Å and all at 5.99 Å", "energy_meV_per_magnetic_atom": 2.6}]}, "structure": {"cell": {"a": 3.78, "c": 6}, "sites": [["Ni", "1a", 0, 0, 0], ["Co", "1b", 0.5, 0.5, 0], ["Te", "2g", 0, 0.5, 0.2716]], "relaxed_in": "r²SCAN+rVV10", "starting_structure": "a calculated one from the Alexandria database"}, "ground_state": {"method": "r²SCAN+rVV10", "program": "dft", "energy_above_hull_meV_per_atom": 107}, "notes_on_the_results": {"notes": ["By their coarse meshes of k-points, the list's energies can be several meV off.", "Spins are opposed in all of the Co–Co pairs at 3.78 Å and in none at 5.35 Å. The spins form alternating (111) layers, 2.4 Å apart.", "This is the lowest state found from 20 collinear starts. The list's distances and energies, per Co, are from rougher runs with fewer k-points, on the structure relaxed from parallel spins. With the two compared states relaxed and with the full k-points, this state lies 38 meV per Co below parallel spins. The list leaves out further states, from −37 up."]}}